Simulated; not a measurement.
{"formula": "Zr3Co8Pt", "space_group": "R3m", "property": "magnetic ground state among collinear orders", "method": {"name": "r²SCAN", "program": "dft", "known_error": "On metals of V to Ni other than oxides and halides in our tests, it told rightly whether a magnet has a net moment or is an antiferromagnet in 82 of 96, made strong magnets' net moments 14% too large on average, and gave moments to 13 of 22 that have no magnetic order. Its competing phases and elements may have used any of our builds. Put on one zero, their energies agreed within 0.13 meV per atom in nine of ten, but about one magnetic run in fifty ended in another state."}, "notes": ["The moments are spins alone, and a site's is that within a sphere whose radius is about 0.4 of its atom's shortest bond.", "A label such as Zr1 counts that element's sites, in the structure's order.", "The values with spin–orbit coupling rest on a further run, with no atom moved and the spins started along c. All the others leave it out.", "Moments that are too large can reverse the polarisation's sign, as they do in iron.", "r²SCAN puts the magnetic metals Cr, Fe and Co too low in energy beside many of their compounds, so one that has been made can seem unstable, most of all where that element is among its competing phases.", "In our tests r²SCAN made most magnetic metals' net moments too large, a few by over half. A weak moment can be several times too large, and even a large one may not be real."], "caution": "Some of these results are doubtful; see the notes after them.", "structure": {"cell": {"a": 4.87, "c": 23.78}, "sites": [["Zr", "3a", 0, 0, 0], ["Zr", "3a", 0, 0, 0.1301], ["Zr", "3a", 0, 0, 0.5155], ["Co", "3a", 0, 0, 0.3208], ["Co", "3a", 0, 0, 0.8186], ["Co", "9b", 0.1666, 0.8334, 0.4021], ["Co", "9b", 0.1707, 0.8293, 0.9025], ["Pt", "3a", 0, 0, 0.6347]], "relaxed_in": "r²SCAN", "starting_structure": "a calculated one from the Alexandria database"}, "values": {"magnetic_order": "ferromagnetic", "kind_of_order_is_decided_in_this_method": true, "net_moment_μB_per_formula_unit": 10.42, "magnetisation_T": 0.75, "site_moments_μB": {"Zr1": -0.29, "Zr2": -0.37, "Zr3": -0.37, "Co1": 1.81, "Co2": 1.64, "Co3": 1.6, "Co4": 1.59, "Pt": 0.15}, "spin_polarisation_at_fermi_level_percent": -36, "with_spin_orbit": {"sizes_of_spin_moments_μB": {"Zr": 0.35, "Co": {"from": 1.58, "to": 1.8}}, "net_spin_moment_μB_per_formula_unit": 10.35}, "without_it_on_the_same_k_points": {"sizes_of_spin_moments_μB": {"Zr": 0.35, "Co": {"from": 1.58, "to": 1.81}}, "net_spin_moment_μB_per_formula_unit": 10.35}, "list_of_orders": [{"order": "parallel spins", "energy_meV_per_magnetic_atom": 0}, {"order": "spins opposed in none of the Co1–Co3 pairs at 2.39 Å, none of the Co2–Co3 pairs at 2.43 Å, all of the Co1–Co4 pairs at 2.44 Å and none of the Co2–Co4 pairs at 2.46 Å", "energy_meV_per_magnetic_atom": 32}, {"order": "spins opposed in none of the Co1–Co3 pairs at 2.39 Å, all of the Co2–Co3 pairs at 2.43 Å, none of the Co1–Co4 pairs at 2.44 Å and none of the Co2–Co4 pairs at 2.46 Å", "energy_meV_per_magnetic_atom": 33}]}, "ground_state": {"method": "r²SCAN", "program": "dft", "energy_above_hull_meV_per_atom": 68}, "notes_on_the_results": {"notes": ["By their coarse meshes of k-points, the list's energies can be several meV off.", "The polarisation is averaged over about 0.1 eV, and is negative since it favours the minority spin.", "The opposed moments on Zr are too small to count in the order's name, and over 0.5 μB they would make it ferrimagnetic.", "This is the lowest state found from 21 collinear starts. The list's distances and energies, per Co, are from rougher runs with fewer k-points, on the structure relaxed from parallel spins. With the two compared states relaxed and with the full k-points, the best other state of short period (spins opposed in all of the Co1–Co3 pairs at 2.39 Å, all of Co2–Co3 at 2.43 Å, none of Co1–Co4 at 2.44 Å and none of Co2–Co4 at 2.46 Å) lies 57 meV per Co higher. An order that turns over less often, as with two layers up and two down, or unevenly, as with one spin in four, lies closer to parallel spins, at +25 meV per Co with the full k-points, but isn't counted as the best other state. At least one more order whose period is longer than the shortest in its direction lies closer too, and isn't counted either. The list leaves out further states, from +35 up.", "The best other state, which lay at +77 meV per Co in the rougher runs, has relaxed into a structure that differs from the ground state's by a strain of up to 2.2% and shifts of up to 0.11 Å. A start with parallel spins that is relaxed from there reaches no clearly lower form."]}}